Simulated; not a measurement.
{"formula": "K3BiNp2Se6", "space_group": "C2/m", "property": "relaxed structure and formation energy", "method": {"name": "r²SCAN+rVV10", "program": "dft", "known_error": "On compounds of Pa to Cm in our tests, with or without rVV10, it missed over 50 measured formation enthalpies by 0.07 to 0.08 eV per atom and 147 volumes by 2.2% on average."}, "notes": ["A learned potential took the relaxation's first steps, and DFT finished it. No distortion of lower symmetry was looked for, except any that an order of spins or orbitals brings, so the crystal may be unstable against one.", "The values with spin–orbit coupling rest on a further run, with no atom moved and the spins started along c. All the others leave it out. With Pa to Cm we haven't tested the coupling's effect on the formation energy against measurement, and it can differ much between functionals and between programs.", "The hull is built from a list of measured and predicted phases of these elements, in the same method. Most of those were relaxed by a learned potential and then loosely by DFT, which in a few left the potential's cell as it was.", "In our tests the cohesive energies of Th to Cm missed by up to 1 eV per atom.", "Without spin–orbit coupling, which lowers free atoms of Tl, Pb, Bi and Po, the cohesive energy is too high.", "A label such as K1 counts that element's sites, in the structure's order.", "The formation energy is relative to bcc K, rhombohedral Bi, α-Np and trigonal Se.", "Our list of phases has no other structure of this formula, so none was compared.", "A partly filled 5f shell has several states in r²SCAN, and a calculation can end in one that is up to 0.1 eV per atom above the lowest, with another gap and another ranking of the magnetic orders.", "The moments on neptunium are the spins alone, without the orbital moment, which opposes the spin and is usually as large or larger. The real moments on neptunium, and their order, may be quite different, or they may vanish.", "Neptunium has no stable isotope, so this crystal is radioactive.", "Its band edges weren't searched for again with spin–orbit coupling, so its gap with that may be too wide. Its two gaps alone don't show whether spin–orbit coupling has inverted the bands.", "With spin–orbit coupling a gap in r²SCAN+rVV10 is usually too narrow, unless the bands are inverted, so it needn't be nearer the real one than the gap without.", "r²SCAN+rVV10 can choose the wrong magnetic order, or give one to a crystal that really has none."], "caution": "Some of these results are doubtful; see the notes after them.", "values": {"formation_energy_eV_per_atom": -1.514, "energy_above_hull_meV_per_atom": 0, "cohesive_energy_eV_per_atom": 4.13, "band_gap_eV": 1.47, "gap_is_direct": false, "least_direct_gap_eV": 1.5, "density_g_per_cm3": 5.83, "volume_Å3_per_atom": 30.26, "magnetic_order": "antiferromagnetic", "kind_of_order_is_decided_in_this_method": false, "net_moment_μB_per_formula_unit": 0.0, "formation_energy_with_spin_orbit_eV_per_atom": -1.453, "band_gap_with_spin_orbit_eV": 0.79, "dimensions_of_bonding": 3, "is_polar": false, "nearest_neighbours_Å": {"Np–Se": 2.95, "Bi–Se": 2.96, "K–Se": 3.28}, "neighbours": {"K1": "6 Se (4 at 3.29 and 2 at 3.30 Å) [KSe₆ octahedron, angles 81 to 99°]", "K2": "6 Se (2 at 3.28 and 4 at 3.30 Å) [KSe₆ octahedron, angles 81 to 100°]", "Bi": "6 Se (2 at 2.96 and 4 at 2.97 Å) [BiSe₆ octahedron, angles 87 to 93°]", "Np": "6 Se (2 at 2.95, 2 at 2.96 and 2 at 2.97 Å) [NpSe₆ octahedron, angles 87 to 93°]", "Se1": "1 Bi at 2.96 Å, 2 Np at 2.97 Å and 3 K (2 at 3.28 and 1 at 3.30 Å)", "Se2": "2 Np at 2.95 and 2.96 Å, 1 Bi at 2.97 Å and 3 K (1 at 3.29 and 2 at 3.30 Å)"}, "lowest_mixture_of_other_formulas": [{"formula": "KNpSe2", "space_group": "R-3m", "share_of_atoms": 0.667, "formation_energy_eV_per_atom": -1.807, "structure_is_from": "Alexandria"}, {"formula": "KBiSe2", "space_group": "R-3m", "share_of_atoms": 0.333, "formation_energy_eV_per_atom": -0.928}], "energy_above_that_mixture_meV_per_atom": 0}, "structure": {"cell": {"a": 7.474, "b": 12.863, "c": 7.944, "beta": 108.02}, "sites": [["K", "2a", 0, 0, 0], ["K", "4g", 0, 0.3354, 0], ["Bi", "2d", 0, 0.5, 0.5], ["Np", "4h", 0, 0.168, 0.5], ["Se", "4i", 0.2374, 0, 0.7127], ["Se", "8j", 0.2389, 0.3329, 0.7141]], "relaxed_in": "r²SCAN+rVV10", "before_relaxation": {"source": "a calculated one from the Alexandria database", "space_group": "C2/m", "cell": {"a": 7.464, "b": 12.925, "c": 8.055, "beta": 107.96}, "sites": [["K", "2a", 0, 0, 0], ["K", "4g", 0, 0.3365, 0], ["Bi", "2d", 0, 0.5, 0.5], ["Np", "4h", 0, 0.167, 0.5], ["Se", "4i", 0.228, 0, 0.7074], ["Se", "8j", 0.2399, 0.3296, 0.7083]]}}, "notes_on_the_results": {"notes": ["Through its 6 Se, Bi shares edges with 6 Np. Through its 6 Se, Np shares edges with 3 Bi and 3 Np. That count leaves out K.", "Its gap is called direct or indirect in the zone of the magnetic cell, which is twice as large as the crystal's primitive cell and folds its bands. r²SCAN puts the filled 5f levels of neptunium too high and the empty ones too low, so the real gap may be much wider than r²SCAN's.", "A run with spin–orbit coupling can settle in several states, so it was started both afresh and from the saved density of a run without the coupling. The start from the density gives the values with the coupling, since it ended 184 meV per Np atom below the fresh start, which had a gap of 0.44 eV. These starts can't rule out a still lower state. Each run that read the density was on the DFT code, and its time includes a repeat of the run that saved it.", "Its orders lie further apart than couplings of spins could put them, mostly by their fillings of the 5f orbitals, so the order is in doubt."]}, "run_times": {"relaxation_and_ground_state": ["The learned potential PET-OMat, first guess at the structure, which DFT may not use (12 atoms): 8 s on 4 vCPUs (AMD EPYC).", "r²SCAN+rVV10 single point (12 atoms, 3×3×3 k-mesh, spin-polarised): 6.8 min on 4 vCPUs (Intel Xeon).", "r²SCAN+rVV10 single point, 16 runs (spin-polarised): from 20 s (24 atoms, 30 k-points, light settings) to 17 min (24 atoms, 60 k-points) on 16 vCPUs, summing to 36 min.", "r²SCAN+rVV10 relaxation, 2 runs (spin-polarised): 82 s (12 atoms, 60 k-points, 6 steps) and 19 min (24 atoms, 12 k-points, 5 steps) on 16 vCPUs.", "r²SCAN+rVV10 relaxation, with its SCF unconverged (24 atoms, 12 k-points, spin-polarised): 88 s on 16 vCPUs (AMD EPYC).", "r²SCAN+rVV10 single point with band energies, 4 runs (24 atoms, spin-polarised): from 5.3 min (12 k-points, bands at 16 k-points) to 20 min (60 k-points, bands at 37 k-points) on 16 vCPUs, summing to 45 min.", "r²SCAN+rVV10+SOC single point with band energies, 2 runs (24 atoms, 12 k-points, bands at 16 k-points): 9.9 to 20 min each on 16 vCPUs.", "Together these used 36 vCPU-hours."]}}